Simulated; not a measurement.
{"formula": "Cd4Te3S", "space_group": "Pmn2_1", "property": "surface energy and band edges", "of": {"face": "(0 1 0)", "termination": "Cd, with Te at 0.17 Å beneath it as cut"}, "method": {"name": "r²SCAN+rVV10 on a slab, with HSE06 for the band edges that are marked so", "program": "dft", "known_error": "In our tests on ten faces, ionisation energies were on average 0.4 eV off in HSE06 and 0.8 in r²SCAN, and up to 1.1 and 1.7 too low (MgO), and seven faces' affinities 0.3 and 0.4 eV off on average, and up to 0.9 and 1.2; the surface energy is untested."}, "notes": ["The cut breaks 3.0 Cd–S (2.54 Å) and 3.0 Cd–Te (2.82 Å) bonds per nm², for the two new faces together.", "The slab is bare and stoichiometric. A learned potential (PET-OMat) chose its cut and starting positions, from which r²SCAN+rVV10 relaxed it, with its middle held. A reconstruction may have been missed.", "The remaining notes are on the crystal's structure and ground state.", "The gap in r²SCAN+rVV10 is typically 20 to 30% too narrow, by our tests.", "With spin–orbit coupling a gap in r²SCAN+rVV10 is usually too narrow, so it needn't be nearer the real one than the gap without."], "caution": "The crystal's structure or ground state is in some doubt; see the notes after the results.", "structure": {"cell": {"a": 8.967, "b": 7.758, "c": 7.35}, "sites": [["Cd", "2a", 0, 0.1373, 0], ["Cd", "2a", 0, 0.8262, 0.4629], ["Cd", "4b", 0.2339, 0.6756, 0.0019], ["Te", "2a", 0, 0.1593, 0.6167], ["Te", "4b", 0.248, 0.3298, 0.1184], ["S", "2a", 0, 0.8284, 0.1166]], "relaxed_in": "r²SCAN+rVV10", "starting_structure": "a calculated one from the Alexandria database", "slab": {"atoms": 48, "thickness_A": 23.3, "surface_cell": {"a": 7.35, "b": 8.97, "gamma": 90.0}}}, "values": {"surface_energy_J_per_m2": 0.39, "ionisation_energy_eV": 5.67, "electron_affinity_eV": 4.45, "ionisation_energy_hse06_eV": 5.91, "electron_affinity_hse06_eV": 4.27, "gap_at_face_eV": 1.22, "tensile_surface_stress_averaged_over_directions_N_per_m": 0.0, "outer_atoms_move_out_from_slab_middle_A": {"Cd": -0.76}}, "ground_state": {"method": "r²SCAN+rVV10", "program": "dft", "energy_above_hull_meV_per_atom": 14, "magnetic_order": "none"}, "notes_on_the_results": {"notes": ["The values leave out spin–orbit coupling, which takes the crystal's gap from 1.22 to 1.03 eV, and can move both band edges.", "Another cut of this face gives 0.36 J/m².", "The remaining notes are on the crystal's structure and ground state.", "The ground state's band edges weren't searched for again with spin–orbit coupling, so its gap with that may be too wide."]}, "run_times": {"this_property": ["The learned potential PET-OMat, first guess at the structure, which DFT may not use (16 atoms): 7 s on 4 vCPUs (AMD EPYC).", "The learned potential PET-OMat, screening and relaxations of candidate slabs, 3 runs (at most 128 atoms): from 44 s (1 face) to 6.5 min (13 faces) on 16 vCPUs (AMD EPYC), summing to 8.1 min.", "r²SCAN+rVV10 relaxation in a fixed cell, 10 runs (cell with vacuum): from 51 s (32 atoms, 6 k-points, 6 steps) to 93 s (32 atoms, 6 k-points, 4 steps) on 16 vCPUs (Intel Xeon), summing to 12 min.", "r²SCAN+rVV10 single point, 14 runs (cell with vacuum): from 18 s (32 atoms, 4 k-points) to 75 s (48 atoms, 9 k-points) on 16 vCPUs (Intel Xeon), summing to 9.2 min.", "r²SCAN+rVV10 single point, 5 runs: from 24 s (16 atoms, 3×3×3 k-mesh) to 56 s (32 atoms, 4 k-points, cell with vacuum) on 4 vCPUs (Intel Xeon), summing to 3.5 min.", "r²SCAN+rVV10 single point with band energies, 5 runs (48 atoms, cell with vacuum): from 81 s (6 k-points, bands at 14 k-points) to 3.2 min (9 k-points, bands at 16 k-points) on 16 vCPUs (Intel Xeon), summing to 12 min.", "r²SCAN+rVV10 single point with band energies, 2 runs (16 atoms, bands at 1 k-point): 22 s (3×3×3 k-mesh) and 28 s (36 k-points) on 4 vCPUs (Intel Xeon).", "HSE06 single point (16 atoms, 36 k-points): 48 s on 32 vCPUs (Intel Xeon).", "HSE06 single point, 5 runs (32 atoms, 4 k-points, cell with vacuum): 97 s to 2.3 min each on 16 vCPUs (Intel Xeon), summing to 10 min.", "Together these used 14 vCPU-hours.", "These runs were for 5 cuts of its faces together."]}}